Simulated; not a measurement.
{"formula": "BaCaFe4O7", "space_group": "Cc", "property": "barrier to an ion's migration", "of": {"ion": "Ca", "charge": 2, "mechanism": "vacancy", "path": "the easiest"}, "method": {"name": "a search for hops in the learned potential PET-OMat, which gave no path to be calculated in r²SCAN+U (U = 2.5 eV on Fe)", "program": "UPET 0.3.1 and ASE 3.30", "known_error": "For doubly charged ions in magnets we have compared only two barriers with measurements, and r²SCAN+U was within the measured range for Co in CoO, and 0.4 eV above it for Ni in NiO, where half of that came from a saddle that ended in a higher electronic state."}, "notes": ["Within one search, any second potential only recalculates the energies, with no atom moved, and its figures aren't given here.", "The remaining notes are on the crystal's structure and ground state.", "In our tests on oxides, the gap in r²SCAN with a U missed measured ones by 0.5 eV on average, and was about as often too wide as too narrow.", "r²SCAN+U can choose the wrong magnetic order, or give one to a crystal that really has none.", "With a U, an order of the d orbitals can distort a crystal far more than it really does."], "caution": "The crystal's structure or ground state is in some doubt; see the notes after the results.", "structure": {"cell": {"a": 6.433, "b": 10.957, "c": 10.348, "beta": 91.28}, "sites": [["Ba", "4a", 0, 0.1693, 0], ["Ca", "4a", 0.0056, 0.1697, 0.624], ["Fe", "4a", 0.0089, 0.4933, 0.5615], ["Fe", "4a", 0.2656, 0.0868, 0.3144], ["Fe", "4a", 0.2804, 0.4255, 0.8165], ["Fe", "4a", 0.4738, 0.1828, 0.809], ["O", "4a", 0.002, 0.5, 0.2454], ["O", "4a", 0.0421, 0.0166, 0.7771], ["O", "4a", 0.2453, 0.2444, 0.2493], ["O", "4a", 0.269, 0.4592, 0.0025], ["O", "4a", 0.277, 0.2822, 0.7117], ["O", "4a", 0.3046, 0.1023, 0.495], ["O", "4a", 0.4302, 0.1578, 0.9912]], "relaxed_in": "r²SCAN+U (U = 2.5 eV on Fe)", "starting_structure": "a calculated one from the Open Quantum Materials Database"}, "values": {"barrier_eV": null}, "ground_state": {"method": "r²SCAN+U", "program": "dft", "energy_above_hull_meV_per_atom": 23, "magnetic_order": "antiferromagnetic"}, "notes_on_the_results": {"notes": ["No barrier is given, since in the learned potential PET-OMat an atom of Fe leaves its own site and fills the vacancy, which is then no longer one of Ca.", "The search ran in the learned potential PET-OMat, in a supercell of 104 atoms that repeats every 12.1 Å, with the crystal's lattice held. The vacancy and its saddles were then relaxed again in a cell of 312 atoms (15.1 Å), whose energies are given. The potential has no notion of charge.", "The vacancy can rest in several forms. The lowest turned up only along one of the paths, and is on a single site (2 atoms of Fe and O have moved up to 3.4 Å). Another, which is 0.59 eV higher, is on a single site.", "Energies are counted from the vacancy's lowest form. The lowest hops are one of 6.28 Å, with its saddle at 4.70 eV; one of 6.37 Å in the bc plane, at 5.02 eV; one of 6.40 Å, at 5.57 eV; one of 9.14 Å, at 5.96 eV; one of 6.43 Å along a, at 6.02 eV. Of 9 candidate hops, 6 were followed to a saddle. The search dropped 2 of the 9 beforehand, for lying over about 5 eV halfway or for sliding to another resting place.", "As the potential relaxes them, without DFT, the hops that it followed to a saddle cross the crystal along [101] at 4.70 eV, which fails a check and may be far off. That figure doesn't count as a value. Halfway along, and roughly relaxed by the potential in the smaller cell, one hop whose saddle wasn't reached lies at 1.17 eV. The search broke down there, so that is no result. Its band had its highest image at 5.79 eV when given up, which is no result either. Every barrier, place, length and energy here, but the perfect crystal's, comes from structures that the learned potential relaxed and DFT didn't.", "The remaining notes are on the crystal's structure and ground state.", "The crystal's relaxation began in space group P31c with 26 atoms in the primitive cell, and didn't keep that symmetry.", "Started from a learned potential's guess instead, DFT relaxes the crystal into another form, with space group Cc and 13.99 Å³ per atom, which is 3 meV per atom lower.", "The lowest calculated mixture of competing phases rests on the fitted energy of Fe, with which that metal's compounds are usually off by 0.1 eV for each of its atoms, and seldom by over 0.3. Alloys and other metal-rich compounds of Fe are left out in r²SCAN+U, and one of them might lower the mixture."]}, "run_times": {"this_property": ["The learned potential PET-OMat, relaxations and nudged elastic bands for a vacancy's hops, then single points of the smaller cell in MACE-MPA-0 (103 atoms, at least 6 paths, minima and saddles relaxed again with 311 atoms): 4.4 h on 16 vCPUs (AMD EPYC)."]}}